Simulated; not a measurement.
{"formula": "Sc3CoZn", "space_group": "Fmmm", "property": "magnetic moments under pressure", "method": {"name": "r²SCAN, from cells of slightly less and more volume with the shape and atoms relaxed, at 0 K", "program": "dft", "known_error": "In our tests of r²SCAN on three strongly magnetic metals, the net moment's fall with pressure was within 12% of the measured one in two of them, but three times too small in YFe₂, and in 29 crystals whose d ln m/d ln V was 1 or more, another meta-GGA found no magnetic order in half, and typically differed by a factor of two in the rest."}, "notes": ["The remaining notes are on the crystal's structure and ground state.", "r²SCAN puts the magnetic metals Cr, Fe and Co too low in energy beside many of their compounds, so one that has been made can seem unstable, most of all where that element is among its competing phases."], "caution": "The crystal's structure or ground state is in some doubt; see the notes after the results.", "values": {"log_moment_slope_with_log_volume": 10.9, "hydrostatic_bulk_modulus_GPa": 75.0}, "structure": {"cell": {"a": 5.789, "b": 8.571, "c": 14.935}, "sites": [["Sc", "8i", 0, 0, 0.1989], ["Sc", "16m", 0, 0.1897, 0.394], ["Co", "8f", 0.25, 0.25, 0.25], ["Zn", "8g", 0.2018, 0, 0]], "relaxed_in": "r²SCAN", "starting_structure": "a calculated one from the Alexandria database"}, "ground_state": {"method": "r²SCAN", "program": "dft", "energy_above_hull_meV_per_atom": 66, "magnetic_order": "antiferromagnetic"}, "notes_on_the_results": {"notes": ["With 2% less and more volume (steps of 0.02 in ln V), and the shape and atoms relaxed, in the same magnetic order, the pressure changes by +1.56 and −1.44 GPa, which is a bulk modulus of 75.0 GPa. Each 1% of volume changes a by 0.29%, b by 0.42% and c by 0.29%.", "The integral of the spin density's size, which is 0.21 μB per atom, changes by −24.36% when squeezed and by +19.35% when stretched, so d ln m/d ln V is 10.93.", "The remaining notes are on the crystal's structure and ground state.", "DFT often gives a metal weak moments that the real one lacks, so this one's may not be real."]}, "run_times": {"this_property": ["r²SCAN relaxation in a fixed cell, 7 runs (20 atoms, 240 k-points, spin-polarised): from 69 s (1 step) to 2.8 min (3 steps) on 16 vCPUs (AMD EPYC), summing to 13 min."]}}